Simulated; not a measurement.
{"formula": "Cs2NaTi3F12", "space_group": "R-3m", "property": "orbital make-up of the electronic states", "method": {"name": "r²SCAN+U (U = 1.4 eV on Ti), with Löwdin's projections of the states", "program": "our DFT code", "known_error": "In our tests on eleven compounds of Cr to Ni, VASP's U, which acts on other orbitals than our DFT code's, gave the d states 1 to 9 points more of the valence edge, in one made the lowest empty state another band's, and moved the d states' centre up by up to 0.4 eV and the anion's p down by up to 0.6 in the five where those were compared, while another choice of orbitals often changes a share by 10 to 60% of itself."}, "notes": ["Our DFT code projects the states on free atoms' orbitals, made orthogonal by Löwdin's method, and our own script averages over energy, so counts and shares are approximate.", "A shell's centre is the mean energy of the middle 80% of its filled states, over all its element's atoms, and its marks are the means around their 10% and 90% points. Its count includes its share of the bonds, so a formally empty shell has one too.", "What a shell has below the lowest energy that is counted, as in the 2s bands of N, O and F, is left out, so its count can be short.", "Energies are from the valence-band top, and states are counted down to −12 eV, or −17 for Cs 5p. A shell may have gaps between its marks, so its centre is a mean and needn't be a level. Weight in a distant band can pull a mark far out, and the centre too.", "The U lowers the filled states of the shell that it acts on and raises the empty ones, so these figures depend on its size.", "The shares of the highest filled and the lowest empty state are means over any states that are degenerate with them. Those within 0.3 eV can differ, since a flatter band nearby can outweigh that state.", "The rest of the states lies in shells that aren't named, such as most elements' outer s, or in no orbital, as between the atoms. Most metals' empty p shells aren't projected on, so their neighbours' counts and shares take in part of that weight.", "The empty d shell of Cs isn't projected on, so the other atoms' shares take in part of that weight.", "These states are calculated without spin–orbit coupling, which would split Cs 5p.", "The remaining notes are on the crystal's structure and ground state.", "In our tests on five chlorides and bromides, the gap in r²SCAN with a U was up to 1.5 eV too narrow. We have tested no fluoride, whose gap may be several eV too narrow.", "r²SCAN+U can choose the wrong magnetic order, or give one to a crystal that really has none.", "A U can give moments to a compound with one d electron that really has none, as it does the metal SrVO₃, and VO₂, whose ions really pair."], "caution": "The crystal's structure or ground state is in some doubt; see the notes after the results.", "values": {"filled_shells": {"Cs 5p": {"electrons_per_atom": 6.0, "centre_eV": -8.83, "lower_mark_eV": -9.0, "upper_mark_eV": -8.3}, "Ti 3d": {"electrons_per_atom": 2.0, "centre_eV": -3.76, "lower_mark_eV": -7.2, "upper_mark_eV": -0.1}, "F 2p": {"electrons_per_atom": 5.6, "centre_eV": -5.77, "lower_mark_eV": -7.1, "upper_mark_eV": -4.8}}, "shares_within_0.3_eV_of_the_valence_band_top_percent": {"Ti 3d": 83, "F 2p": 14, "the rest": 2}, "shares_within_0.3_eV_of_the_conduction_band_bottom_percent": {"Ti 3d": 90, "F 2p": 9, "the rest": 2}, "shares_of_the_highest_filled_state_percent": {"Ti 3d": 80, "F 2p": 17, "the rest": 3}, "shares_of_the_lowest_empty_state_percent": {"Ti 3d": 91, "F 2p": 8, "the rest": 1}, "other_spins_edge_below_the_valence_band_top_eV": 4.59, "other_spins_edge_above_the_conduction_band_bottom_eV": 0.67, "top_and_bottom_have_opposite_spins": false}, "structure": {"cell": {"a": 7.615, "c": 18.236}, "sites": [["Cs", "6c", 0, 0, 0.3799], ["Na", "3a", 0, 0, 0], ["Ti", "9d", 0.5, 0, 0.5], ["F", "18h", 0.1317, 0.8683, 0.178], ["F", "18h", 0.1493, 0.8507, 0.9364]], "relaxed_in": "r²SCAN+U (U = 1.4 eV on Ti)", "starting_structure": "a calculated one from the Alexandria database"}, "ground_state": {"method": "r²SCAN+U", "program": "our DFT code", "energy_above_hull_meV_per_atom": 0, "magnetic_order": "ferromagnetic", "kind_of_order_is_decided_in_this_method": false}, "notes_on_the_results": {"notes": ["The highest energy at which Cs 5p holds most of the states is −8.66 eV, and the next band begins 0.75 eV above that.", "The remaining notes are on the crystal's structure and ground state.", "The magnetic order is undecided, since the lowest states are too close to rank with confidence.", "The electrons with a U may settle in several states, and this is the lowest that a search found in this cell."]}, "run_times": {"this_property": ["Our DFT code, r²SCAN+U single point with density of states (18 atoms, 4×4×4 k-mesh, 9×9×9 k-mesh for the density of states, spin-polarised): 55 s on 16 vCPUs (Intel Xeon)."]}}